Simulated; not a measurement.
{"formula": "La2ScAlO", "space_group": "P4/mmm", "property": "orbital make-up of the electronic states", "method": {"name": "r²SCAN, with Löwdin's projections of the states", "program": "our DFT code", "known_error": "In our tests on 61 crystals, our DFT code and VASP agreed within 0.05 eV on a centre and 1 point on a share nine times in ten, but another choice of orbitals often changes a share by 10 to 60% of itself, and typically moves a centre by 0.1 eV, or by 0.3 for an early metal's d and 0.7 for a metal's p."}, "notes": ["Our DFT code projects the states on free atoms' orbitals, made orthogonal by Löwdin's method, and our own script averages over energy, so counts and shares are approximate.", "A shell's centre is the mean energy of the middle 80% of its filled states, over all its element's atoms, and its marks are the means around their 10% and 90% points. Its count includes its share of the bonds, so a formally empty shell has one too.", "What a shell has below the lowest energy that is counted, as in the 2s bands of N, O and F, is left out, so its count can be short.", "Energies are from the Fermi level, and states are counted down to −12 eV. A shell may have gaps between its marks, so its centre is a mean and needn't be a level. Weight in a distant band can pull a mark far out, and the centre too.", "Densities of states are of both spins, and are converged to about 5%, except beside narrow peaks and in dips. Those at the Fermi level are averaged over about 0.1 eV, so beside a steep edge they take in its tail.", "The rest of the states lies in shells that aren't named, such as most elements' outer s, or in no orbital, as between the atoms. Most metals' empty p shells aren't projected on, so their neighbours' counts and shares take in part of that weight.", "The d shells of La and Sc are wide enough to take in part of the neighbours' states, so their weight in the filled states and at the Fermi level can be too high.", "The f shell of La is empty in the free atom, so its count is mixed in from other states, and its weight in the filled states and at the Fermi level depends much on the projection."], "values": {"filled_shells": {"La 5d": {"electrons_per_atom": 2.2, "centre_eV": -1.63, "lower_mark_eV": -5.4, "upper_mark_eV": -0.1}, "La 4f": {"electrons_per_atom": 0.1, "centre_eV": -1.68, "lower_mark_eV": -5.5, "upper_mark_eV": 0.0}, "Sc 3d": {"electrons_per_atom": 1.5, "centre_eV": -1.79, "lower_mark_eV": -6.1, "upper_mark_eV": -0.1}, "Al 3p": {"electrons_per_atom": 2.1, "centre_eV": -1.32, "lower_mark_eV": -2.2, "upper_mark_eV": -0.2}, "O 2p": {"electrons_per_atom": 4.8, "centre_eV": -5.69, "lower_mark_eV": -6.5, "upper_mark_eV": -4.9}}, "states_at_the_fermi_level_per_eV_per_atom": 1.05, "mean_states_per_eV_per_atom_in_ranges_from_the_fermi_level": {"−1.5 to 0 eV": 0.7, "−0.3 to 0 eV": 1.16, "0 to 0.3 eV": 0.49, "0 to 1.5 eV": 0.88}, "shares_at_the_fermi_level_percent": {"La 5d": 49, "Sc 3d": 22, "Al 3p": 14, "La 4f": 7, "O 2p": 1, "the rest": 8}, "states_at_the_fermi_level_per_eV_per_atom_of_its_element": {"La 5d": 1.27, "La 4f": 0.18, "Sc 3d": 1.16, "Al 3p": 0.72, "O 2p": 0.036}}, "structure": {"cell": {"a": 5.185, "c": 4.267}, "sites": [["La", "2e", 0, 0.5, 0.5], ["Sc", "1a", 0, 0, 0], ["Al", "1c", 0.5, 0.5, 0], ["O", "1b", 0, 0, 0.5]], "relaxed_in": "r²SCAN", "starting_structure": "a calculated one from the Alexandria database"}, "ground_state": {"method": "r²SCAN", "program": "our DFT code", "energy_above_hull_meV_per_atom": 58, "magnetic_order": "none"}, "notes_on_the_results": {"notes": ["Within 1.5 eV of the Fermi level the density of states, per eV and atom and averaged over about 0.1 eV, is highest (1.43) at −0.05 eV. It stays above half of that from −0.23 to +0.08 eV. Within 1.5 eV of the Fermi level it is lowest (0.33) at +0.30 eV."]}, "run_times": {"this_property": ["Our DFT code, r²SCAN single point with density of states (5 atoms, 392 k-points, 2,535-point k-mesh for the density of states): 25 s on 4 vCPUs (Intel Xeon)."]}}